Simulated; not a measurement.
{"formula": "CuTiPS5", "space_group": "P-1", "property": "band gap under pressure", "method": {"name": "r²SCAN+rVV10, from cells of slightly less and more volume with the shape and atoms relaxed, at 0 K", "program": "dft", "known_error": "In our tests of r²SCAN on nine mostly stiff crystals without moments, the gap's dE/d ln V was on average 1.0 eV from the measured one and its dE/dP 7 meV per GPa, though a soft crystal's error per GPa can be many times that."}, "notes": ["Its molecules, chains or layers are only weakly bound to one another, so the modulus, and any slope per GPa, is rough.", "The remaining notes are on the crystal's structure and ground state.", "r²SCAN+rVV10 puts Cu's and Ag's filled d levels too high, so such a compound's gap is typically 0.6 to 1.1 eV too narrow, and can close."], "caution": "Some of these results are doubtful; see the notes after them.", "structure": {"cell": {"a": 6.962, "b": 6.861, "c": 14.636, "alpha": 78.11, "beta": 89.94, "gamma": 76.73}, "sites": [["Cu", "2i", 0.0364, 0.3402, 0.3684], ["Cu", "2i", 0.4458, 0.7389, 0.8579], ["Ti", "2i", 0.2268, 0.4994, 0.4999], ["Ti", "2i", 0.2714, 0.5018, 0], ["P", "2i", 0.0648, 0.2145, 0.1527], ["P", "2i", 0.4638, 0.656, 0.6451], ["S", "2i", 0.0073, 0.4676, 0.884], ["S", "2i", 0.0594, 0.2358, 0.5265], ["S", "2i", 0.0939, 0.0833, 0.2867], ["S", "2i", 0.1505, 0.8641, 0.9231], ["S", "2i", 0.2581, 0.5463, 0.33], ["S", "2i", 0.2782, 0.4518, 0.6703], ["S", "2i", 0.3152, 0.1398, 0.0753], ["S", "2i", 0.4121, 0.8914, 0.706], ["S", "2i", 0.4399, 0.7582, 0.5017], ["S", "2i", 0.4767, 0.6053, 0.0976]], "relaxed_in": "r²SCAN+rVV10", "starting_structure": "a calculated one from the Open Quantum Materials Database"}, "values": {"gap_slope_with_pressure_meV_per_GPa": -18.2, "gap_slope_with_log_volume_eV": 0.4, "least_direct_gap_slope_with_log_volume_eV": 0.04, "hydrostatic_bulk_modulus_GPa": 21.9}, "ground_state": {"method": "r²SCAN+rVV10", "program": "dft", "energy_above_hull_meV_per_atom": 0, "band_gap_eV": 0.72, "magnetic_order": "none"}, "notes_on_the_results": {"notes": ["With 2% less and more volume (steps of 0.02 in ln V), and the shape and atoms relaxed, the pressure changes by +0.49 and −0.39 GPa, which is a bulk modulus of 21.9 GPa. Each 1% of volume changes a by 0.12%, b by 0.59% and c by 0.27%, and the angles too.", "The r²SCAN+rVV10 gap changes by −8 meV when squeezed and by +8 meV when stretched, so dE/d ln V is 0.40 eV and dE/dP is −18.2 meV per GPa.", "The least direct gap changes by 0 meV when squeezed and by +2 meV when stretched, so its dE/d ln V is 0.04 eV and its dE/dP is −1.7 meV per GPa. The two sides differ, so that slope is rough.", "A slope of under 1 eV in the volume is within the method's error, so even its sign is unsure."]}, "run_times": {"this_property": ["r²SCAN+rVV10 relaxation in a fixed cell, 11 runs (32 atoms, 72 k-points): from 42 s (3 steps) to 1.8 min (6 steps) on 16 vCPUs (AMD EPYC), summing to 14 min.", "r²SCAN+rVV10 single point with band energies, 3 runs (32 atoms, 40 k-points, bands at 37 k-points): 23 to 25 s each on 16 vCPUs (AMD EPYC), summing to 71 s.", "Together these used 3.9 vCPU-hours."]}}